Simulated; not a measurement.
{"formula": "C18H12N6NiS4", "space_group": "P-1", "property": "refractive index and optical absorption", "method": {"name": "r²SCAN+rVV10 by independent particles, moved to HSE06's gap, without excitons, local fields, phonons or spin–orbit coupling", "program": "dft", "known_error": "In our tests on three crystals of molecules or rare-gas atoms the refractive index was 6 to 9% too high, partly because their relaxed cells are denser than the measured ones."}, "notes": ["The onsets rest on HSE06's gap, which is too narrow in such crystals, and leave out excitons, which lower a real edge and so take back much of that error, or reverse it. In our two tests, that gap lay 0.3 and 0.4 eV above the measured edge of absorption.", "Coordinates of k are in the reciprocal axes of the conventional cell."], "caution": "The crystal's structure or ground state is in some doubt; see the notes after the results.", "values": {"refractive_index_at_long_wavelengths": 2.01, "electronic_permittivity": 4.04, "refractive_index_at_589_nm": 2.5, "refractive_index_at_589_nm_by_polarisation": {"at 36° from b": 1.96, "at 29° from c": 2.39, "at 33° from a": 3.02}, "birefringence_at_long_wavelengths": 0.405, "birefringence_at_589_nm": 1.055, "abbe_number": null, "onset_of_direct_absorption_at_1_per_μm_eV": 2.12, "onset_above_band_gap_eV": 0.02, "onset_of_direct_absorption_at_10_per_μm_eV": 2.35, "direct_absorption_at_589_nm_per_μm": 0, "efficiency_of_an_ideal_solar_cell_0.5_μm_thick_by_direct_absorption_percent": 17.4}, "structure": {"cell": {"a": 7.321, "b": 8.87, "c": 9.236, "alpha": 115.4, "beta": 94.58, "gamma": 108.25}, "sites": [["Ni", "1a", 0, 0, 0], ["C", "2i", 0.1475, 0.4809, 0.2717], ["C", "2i", 0.1877, 0.7797, 0.4571], ["C", "2i", 0.2178, 0.4582, 0.4008], ["C", "2i", 0.2594, 0.763, 0.5897], ["C", "2i", 0.2611, 0.191, 0.8368], ["C", "2i", 0.2746, 0.6007, 0.561], ["C", "2i", 0.3173, 0.2546, 0.725], ["C", "2i", 0.3978, 0.2066, 0.9592], ["C", "2i", 0.398, 0.6958, 0.0113], ["N", "2i", 0.1343, 0.6391, 0.3037], ["N", "2i", 0.2304, 0.6106, 0.985], ["N", "2i", 0.3568, 0.299, 0.6262], ["H", "2i", 0.0824, 0.6525, 0.2055], ["H", "2i", 0.0993, 0.3777, 0.1429], ["H", "2i", 0.1702, 0.8999, 0.4663], ["H", "2i", 0.2289, 0.3312, 0.376], ["H", "2i", 0.3022, 0.875, 0.7138], ["H", "2i", 0.3314, 0.5841, 0.6627], ["S", "2i", 0.0098, 0.0779, 0.8088], ["S", "2i", 0.3191, 0.1047, 0.0785]], "relaxed_in": "r²SCAN+rVV10", "starting_structure": "a measured one from the Crystallography Open Database"}, "ground_state": {"method": "r²SCAN+rVV10", "program": "dft", "energy_above_hull_meV_per_atom": 286, "magnetic_order": "none"}, "notes_on_the_results": {"notes": ["Every transition is moved up by 0.89 eV, which makes the least direct gap 2.12 eV, as in HSE06. The band gap in HSE06 is 2.09 eV, and without phonons nothing is absorbed between the two.", "The transition across r²SCAN+rVV10's least direct gap, at the zone-boundary point k = (0, 0.5, −0.5), is weak: its Kane energy 2|p|²/m is 0.18 eV, as a mean over polarisations. The first transition at that point whose mean Kane energy is 1 eV or more lies 2.28 eV higher.", "Some polarisation reaches 1 per μm at 2.12 eV, and at 2.32 eV all of them do, a spread of 0.20 eV. The first polarisation lies at 22° from a and the last at 53° from b, 60° apart.", "Up to 9 eV, the mean ε₂, smoothed by 0.1 eV, has 6 peaks, of which the lowest in energy and the most prominent are 1.6 at 2.4 eV, 2.7 at 3.7 eV, 4.0 at 4.5 eV and 3.8 at 6.4 eV.", "The mean index doesn't rise from 656 nm to 486, where it is 2.20 and 1.95, so it has no Abbe number.", "Sunlight (AM1.5G) offers 12.6 mA/cm² above the band gap of 2.09 eV, of which a film 500 nm thick on a mirror, with no reflection at its front, absorbs 10.6. With only the radiative loss of a perfect absorber with that gap, a film's efficiency would be 17.4%.", "The remaining notes are on the crystal's structure and ground state.", "In our tests on crystals of molecules, so narrow a gap in r²SCAN+rVV10 was typically 40 to 50% narrower than HSE06's."]}, "run_times": {"this_property": ["HSE06 single point with band energies (41 atoms, 36 k-points, bands at 8 k-points): 31 s on 32 vCPUs (AMD EPYC).", "r²SCAN+rVV10 single point with independent-particle optics (41 atoms, 36 k-points, 195 bands, k·p interpolation between the k-points): 37 s on 16 vCPUs (AMD EPYC).", "r²SCAN+rVV10 single point with independent-particle optics (41 atoms, 36 k-points, 1 k-point for the optics, 56 empty bands): 30 s on 16 vCPUs (Intel Xeon).", "Together these used 34 vCPU-minutes."]}}